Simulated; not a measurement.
{"series": "XPS lines: O in place of the X (X is the site's own atom), at the dangling bond that H166 leaves in a stack of Al₂O₃ on Al₀.₂₅Ga₀.₇₅N(0001), and in stacks of the same bonding, by the channel's share of Al", "what_changes": "the channel's share of Al. The atom with the hole differs too, as each member says", "about": "These values are gathered from the members' own records, and the series may have further members that aren't given here. A pair of members is compared in the methods that have both. The methods disagree on it if two put it in opposite orders, each by more than any stated margin, and it's otherwise too close to tell if one is within that margin. Signs are counted likewise. A percentage is null where the mean size is within the margin. Agreement between methods doesn't show that they're right.", "quantities": [{"quantity": "the change that the defect makes in an atom's Ga 2p binding energy, in eV, with the defect in charge 0", "methods_and_checks": [{"for": ["0%: a dangling bond on N, backed by three Ga, with O in place of the N (built at H166 and N1), 1.2 Å into the GaN from interface 2: Ga28, bonded to the added O, with bonds to three N and one O"], "about": "XPS binding energies by ΔSCF in VASP 6.6.1, with plane waves to 420 eV and PAW potentials, in the screened hybrid HSE06, the meta-GGA r²SCAN and the GGA PBEsol, each self-consistent. A binding energy is the total energy with one core electron taken from one atom, less the ground state's, with the atoms held. The valence electrons relax about the hole. The hole is spherical and has no spin, and the other core electrons are frozen, so there are no multiplets, spin–orbit splittings, satellites or widths. The structures were relaxed beforehand in our DFT code's HSE06. The runs have the one k-point (¼, ¼, ¼). The electron leaves the cell, and the hole's periodic images are removed by this study's own solution of Komsa and Pasquarello's model, with the layers' calculated optical permittivities. That leaves a lone hole at its nearest interface, with the thick layer on each side going on for ever, and with any layer of under 8.5 Å between them as it is. No layer has free carriers. The defect has the lowest form that a search found near its site, from starts that were built by rule or proposed by learned potentials. It's named as it was built, and its bonds show what it became. Only a few of the added and near atoms have a hole. Most near ones were picked for a bond to an added atom or for the largest change of their potential in our DFT code, so they aren't typical. Each charge has the spin that a search for lower electronic states found in our DFT code, and keeps it with the hole. Of the charges that stayed at the defect, those given are up to three that HSE06 has lowest as the Fermi level crosses the gap of GaN, with the one at its top, and the neutral one of a bare O vacancy. None under −4 was tried, and those over +4 only for some impurities and added protons. The defect's own images are removed by that model too, with static permittivities, and its cell is lined up with the clean stack at the far atoms. Each binding energy is calculated as a difference from the same line in a gas. A shift uses no measured value. The valence edge of GaN is its bulk's, at the layer's middle in the clean stack, in each functional's own bands, and a crystal's includes spin–orbit coupling. Its distance from this cell's last filled level is our DFT code's, with r²SCAN's for PBEsol. A measurement from the Fermi level is higher by that level's height over the edge. Against measurements, this study's HSE06 values (r²SCAN's at metals) were off on average by 0.32 eV (28.4%) in 55 shifts of atoms at interfaces or defects (with the right sign in 50 of the 51 of 0.3 eV or more), 0.33 eV (12.1%) in 16 shifts between layers (with the right sign in 16 of the 16 of 0.3 eV or more) and 0.42 eV (42% of a typical shift of 1 eV) in 38 lines counted from another element's or from a metal's Fermi level. Our marks are 25% with nine right signs in ten for each of the first two groups, and 0.5 eV for the third. By those, the first misses. Without GeO₂'s values, whose miss led us to change Ge's PAW file, the first group was 0.29 eV (26.6%) off, and the first misses. 49 more measured values have no calculated one. A measured peak's assignment to a bonding is itself often inferred, and some were measured on another shell, as Ga's and Ge's 3d. Of the shifts in the first two groups, Ga's 6 were 0.39 eV (55%) off, too small. As a test of the frozen core, HSE06's shifts between gas molecules were set against all-electron ΔSCF in PySCF: Ga 2p was, on average over 2 shifts, 0.08 eV (5%) too large. Each value is one atom's, in one small model, and atoms of one bonding differ by a few tenths of an eV in a glass. The core is frozen but for the hole."}, {"for": ["25%: a dangling bond on N, backed by three Ga, with O in place of the N (built at H166 and N1), 1.2 Å into the Al₀.₂₅Ga₀.₇₅N from interface 2: Ga28, bonded to the added O, with bonds to three N and one O"], "about": "XPS binding energies by ΔSCF in VASP 6.6.1, with plane waves to 420 eV and PAW potentials, in the screened hybrid HSE06, the meta-GGA r²SCAN and the GGA PBEsol, each self-consistent. A binding energy is the total energy with one core electron taken from one atom, less the ground state's, with the atoms held. The valence electrons relax about the hole. The hole is spherical and has no spin, and the other core electrons are frozen, so there are no multiplets, spin–orbit splittings, satellites or widths. The structures were relaxed beforehand in our DFT code's HSE06. The runs have the one k-point (¼, ¼, ¼). The electron leaves the cell, and the hole's periodic images are removed by this study's own solution of Komsa and Pasquarello's model, with the layers' calculated optical permittivities. That leaves a lone hole at its nearest interface, with the thick layer on each side going on for ever, and with any layer of under 8.5 Å between them as it is. No layer has free carriers. The defect has the lowest form that a search found near its site, from starts that were built by rule or proposed by learned potentials. It's named as it was built, and its bonds show what it became. Only a few of the added and near atoms have a hole. Most near ones were picked for a bond to an added atom or for the largest change of their potential in our DFT code, so they aren't typical. Each charge has the spin that a search for lower electronic states found in our DFT code, and keeps it with the hole. Of the charges that stayed at the defect, those given are up to three that HSE06 has lowest as the Fermi level crosses the gap of Al₀.₂₅Ga₀.₇₅N, with the one at its top, and the neutral one of a bare O vacancy. None under −4 was tried, and those over +4 only for some impurities and added protons. The defect's own images are removed by that model too, with static permittivities, and its cell is lined up with the clean stack at the far atoms. Each binding energy is calculated as a difference from the same line in a gas. A shift uses no measured value. The valence edge of Al₀.₂₅Ga₀.₇₅N is its bulk's, at the layer's middle in the clean stack, in each functional's own bands, and a crystal's includes spin–orbit coupling. Its distance from this cell's last filled level is our DFT code's, with r²SCAN's for PBEsol. A measurement from the Fermi level is higher by that level's height over the edge. Against measurements, this study's HSE06 values (r²SCAN's at metals) were off on average by 0.32 eV (28.4%) in 55 shifts of atoms at interfaces or defects (with the right sign in 50 of the 51 of 0.3 eV or more), 0.33 eV (12.1%) in 16 shifts between layers (with the right sign in 16 of the 16 of 0.3 eV or more) and 0.42 eV (42% of a typical shift of 1 eV) in 38 lines counted from another element's or from a metal's Fermi level. Our marks are 25% with nine right signs in ten for each of the first two groups, and 0.5 eV for the third. By those, the first misses. Without GeO₂'s values, whose miss led us to change Ge's PAW file, the first group was 0.29 eV (26.6%) off, and the first misses. 49 more measured values have no calculated one. A measured peak's assignment to a bonding is itself often inferred, and some were measured on another shell, as Ga's and Ge's 3d. Of the shifts in the first two groups, Ga's 6 were 0.39 eV (55%) off, too small. As a test of the frozen core, HSE06's shifts between gas molecules were set against all-electron ΔSCF in PySCF: Ga 2p was, on average over 2 shifts, 0.08 eV (5%) too large. Each value is one atom's, in one small model, and atoms of one bonding differ by a few tenths of an eV in a glass. The core is frozen but for the hole."}], "members": [{"member": "0%: a dangling bond on N, backed by three Ga, with O in place of the N (built at H166 and N1), 1.2 Å into the GaN from interface 2: Ga28, bonded to the added O, with bonds to three N and one O", "HSE06": 0.18, "r²SCAN": 0.17, "PBEsol": 0.16}, {"member": "25%: a dangling bond on N, backed by three Ga, with O in place of the N (built at H166 and N1), 1.2 Å into the Al₀.₂₅Ga₀.₇₅N from interface 2: Ga28, bonded to the added O, with bonds to three N and one O", "HSE06": 0.19, "r²SCAN": 0.18, "PBEsol": 0.17}], "agreement": {"margin": 0.1, "all methods": {"on_each_member's_sign": {"agree": 2, "disagree": 0}, "on_each_pair's_order": {"agree": 0, "disagree": 0, "too_close_to_tell": 1}}, "r²SCAN against HSE06": {"on_each_member's_sign": {"agree": 2, "disagree": 0}, "on_each_pair's_order": {"agree": 0, "disagree": 0, "too_close_to_tell": 1}, "mean_difference": -0.01, "mean_absolute_difference_as_percent_of_the_mean_size": 5.4, "mean_absolute_difference_in_changes_between_members_as_percent_of_their_mean_size": null}, "PBEsol against HSE06": {"on_each_member's_sign": {"agree": 2, "disagree": 0}, "on_each_pair's_order": {"agree": 0, "disagree": 0, "too_close_to_tell": 1}, "mean_difference": -0.02, "mean_absolute_difference_as_percent_of_the_mean_size": 10.8, "mean_absolute_difference_in_changes_between_members_as_percent_of_their_mean_size": null}}}, {"quantity": "the added atom's O 1s binding energy from the valence edge of the first layer, in eV, with the defect in charge 0", "methods_and_checks": [{"for": ["0%: a dangling bond on N, backed by three Ga, with O in place of the N (built at H166 and N1), 1.2 Å into the GaN from interface 2: O286, added, with bonds to three Ga"], "about": "XPS binding energies by ΔSCF in VASP 6.6.1, with plane waves to 420 eV and PAW potentials, in the screened hybrid HSE06, the meta-GGA r²SCAN and the GGA PBEsol, each self-consistent. A binding energy is the total energy with one core electron taken from one atom, less the ground state's, with the atoms held. The valence electrons relax about the hole. The hole is spherical and has no spin, and the other core electrons are frozen, so there are no multiplets, spin–orbit splittings, satellites or widths. The structures were relaxed beforehand in our DFT code's HSE06. The runs have the one k-point (¼, ¼, ¼). The electron leaves the cell, and the hole's periodic images are removed by this study's own solution of Komsa and Pasquarello's model, with the layers' calculated optical permittivities. That leaves a lone hole at its nearest interface, with the thick layer on each side going on for ever, and with any layer of under 8.5 Å between them as it is. No layer has free carriers. The defect has the lowest form that a search found near its site, from starts that were built by rule or proposed by learned potentials. It's named as it was built, and its bonds show what it became. Only a few of the added and near atoms have a hole. Most near ones were picked for a bond to an added atom or for the largest change of their potential in our DFT code, so they aren't typical. Each charge has the spin that a search for lower electronic states found in our DFT code, and keeps it with the hole. Of the charges that stayed at the defect, those given are up to three that HSE06 has lowest as the Fermi level crosses the gap of GaN, with the one at its top, and the neutral one of a bare O vacancy. None under −4 was tried, and those over +4 only for some impurities and added protons. The defect's own images are removed by that model too, with static permittivities, and its cell is lined up with the clean stack at the far atoms. Each binding energy is calculated as a difference from the same line in a gas, and put on an absolute scale by the measured O 1s at 539.9 eV in H₂O (as given in Huang, J. Chem. Theory Comput., 20, 7990, 2024). A shift uses no measured value. The valence edge of GaN is its bulk's, at the layer's middle in the clean stack, in each functional's own bands, and a crystal's includes spin–orbit coupling. Its distance from this cell's last filled level is our DFT code's, with r²SCAN's for PBEsol. A measurement from the Fermi level is higher by that level's height over the edge. Against measurements, this study's HSE06 values (r²SCAN's at metals) were off on average by 0.32 eV (28.4%) in 55 shifts of atoms at interfaces or defects (with the right sign in 50 of the 51 of 0.3 eV or more), 0.33 eV (12.1%) in 16 shifts between layers (with the right sign in 16 of the 16 of 0.3 eV or more) and 0.42 eV (42% of a typical shift of 1 eV) in 38 lines counted from another element's or from a metal's Fermi level. Our marks are 25% with nine right signs in ten for each of the first two groups, and 0.5 eV for the third. By those, the first misses. Without GeO₂'s values, whose miss led us to change Ge's PAW file, the first group was 0.29 eV (26.6%) off, and the first misses. 49 more measured values have no calculated one. A measured peak's assignment to a bonding is itself often inferred, and some were measured on another shell, as Ga's and Ge's 3d. Of the shifts in the first two groups, O's 12 were 0.50 eV (32.1%) off. As a test of the frozen core, HSE06's shifts between gas molecules were set against all-electron ΔSCF in PySCF: O 1s was, on average over 15 shifts, 0.02 eV (1%) off. Each value is one atom's, in one small model, and atoms of one bonding differ by a few tenths of an eV in a glass. The core is frozen but for the hole."}, {"for": ["25%: a dangling bond on N, backed by three Ga, with O in place of the N (built at H166 and N1), 1.2 Å into the Al₀.₂₅Ga₀.₇₅N from interface 2: O286, added, with bonds to three Ga"], "about": "XPS binding energies by ΔSCF in VASP 6.6.1, with plane waves to 420 eV and PAW potentials, in the screened hybrid HSE06, the meta-GGA r²SCAN and the GGA PBEsol, each self-consistent. A binding energy is the total energy with one core electron taken from one atom, less the ground state's, with the atoms held. The valence electrons relax about the hole. The hole is spherical and has no spin, and the other core electrons are frozen, so there are no multiplets, spin–orbit splittings, satellites or widths. The structures were relaxed beforehand in our DFT code's HSE06. The runs have the one k-point (¼, ¼, ¼). The electron leaves the cell, and the hole's periodic images are removed by this study's own solution of Komsa and Pasquarello's model, with the layers' calculated optical permittivities. That leaves a lone hole at its nearest interface, with the thick layer on each side going on for ever, and with any layer of under 8.5 Å between them as it is. No layer has free carriers. The defect has the lowest form that a search found near its site, from starts that were built by rule or proposed by learned potentials. It's named as it was built, and its bonds show what it became. Only a few of the added and near atoms have a hole. Most near ones were picked for a bond to an added atom or for the largest change of their potential in our DFT code, so they aren't typical. Each charge has the spin that a search for lower electronic states found in our DFT code, and keeps it with the hole. Of the charges that stayed at the defect, those given are up to three that HSE06 has lowest as the Fermi level crosses the gap of Al₀.₂₅Ga₀.₇₅N, with the one at its top, and the neutral one of a bare O vacancy. None under −4 was tried, and those over +4 only for some impurities and added protons. The defect's own images are removed by that model too, with static permittivities, and its cell is lined up with the clean stack at the far atoms. Each binding energy is calculated as a difference from the same line in a gas, and put on an absolute scale by the measured O 1s at 539.9 eV in H₂O (as given in Huang, J. Chem. Theory Comput., 20, 7990, 2024). A shift uses no measured value. The valence edge of Al₀.₂₅Ga₀.₇₅N is its bulk's, at the layer's middle in the clean stack, in each functional's own bands, and a crystal's includes spin–orbit coupling. Its distance from this cell's last filled level is our DFT code's, with r²SCAN's for PBEsol. A measurement from the Fermi level is higher by that level's height over the edge. Against measurements, this study's HSE06 values (r²SCAN's at metals) were off on average by 0.32 eV (28.4%) in 55 shifts of atoms at interfaces or defects (with the right sign in 50 of the 51 of 0.3 eV or more), 0.33 eV (12.1%) in 16 shifts between layers (with the right sign in 16 of the 16 of 0.3 eV or more) and 0.42 eV (42% of a typical shift of 1 eV) in 38 lines counted from another element's or from a metal's Fermi level. Our marks are 25% with nine right signs in ten for each of the first two groups, and 0.5 eV for the third. By those, the first misses. Without GeO₂'s values, whose miss led us to change Ge's PAW file, the first group was 0.29 eV (26.6%) off, and the first misses. 49 more measured values have no calculated one. A measured peak's assignment to a bonding is itself often inferred, and some were measured on another shell, as Ga's and Ge's 3d. Of the shifts in the first two groups, O's 12 were 0.50 eV (32.1%) off. As a test of the frozen core, HSE06's shifts between gas molecules were set against all-electron ΔSCF in PySCF: O 1s was, on average over 15 shifts, 0.02 eV (1%) off. Each value is one atom's, in one small model, and atoms of one bonding differ by a few tenths of an eV in a glass. The core is frozen but for the hole."}], "members": [{"member": "0%: a dangling bond on N, backed by three Ga, with O in place of the N (built at H166 and N1), 1.2 Å into the GaN from interface 2: O286, added, with bonds to three Ga", "HSE06": 529.18, "r²SCAN": 529.74, "PBEsol": 530.04}, {"member": "25%: a dangling bond on N, backed by three Ga, with O in place of the N (built at H166 and N1), 1.2 Å into the Al₀.₂₅Ga₀.₇₅N from interface 2: O286, added, with bonds to three Ga", "HSE06": 528.92, "r²SCAN": 529.5, "PBEsol": 529.82}], "agreement": {"margin": 0.1, "all methods": {"on_each_member's_sign": {"agree": 2, "disagree": 0}, "on_each_pair's_order": {"agree": 1, "disagree": 0}}, "r²SCAN against HSE06": {"on_each_member's_sign": {"agree": 2, "disagree": 0}, "on_each_pair's_order": {"agree": 1, "disagree": 0}, "mean_difference": 0.57, "mean_absolute_difference_as_percent_of_the_mean_size": 0.1, "mean_absolute_difference_in_changes_between_members_as_percent_of_their_mean_size": 7.7}, "PBEsol against HSE06": {"on_each_member's_sign": {"agree": 2, "disagree": 0}, "on_each_pair's_order": {"agree": 1, "disagree": 0}, "mean_difference": 0.88, "mean_absolute_difference_as_percent_of_the_mean_size": 0.2, "mean_absolute_difference_in_changes_between_members_as_percent_of_their_mean_size": 15.4}}}]}